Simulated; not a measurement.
{"formula": "Y2Si3O3N4", "space_group": "P-42_1m", "property": "vacancy", "of": {"defect": "Si vacancy", "site": ["Si", "4e", 0.3551, 0.8551, 0.0549], "charge": 0}, "method": {"name": "r²SCAN supercell, relaxed in a fixed cell", "program": "dft", "known_error": "In 25 pure metals the vacancy's energy was 0.3 eV from the measured one on average and up to 1.1 eV off, and five vacancies other than O's in compounds with a gap were 0.2 to 1.1 eV too low; no alloy or metallic compound was checked, and of magnetic compounds only two oxides, whose O vacancies were 0.3 and 0.9 eV too high."}, "notes": ["It is in a supercell of 96 atoms that repeats every 10.7 Å.", "In the compound the chemical potential of Si is at most its element's, and wherever it is lower, the vacancy costs less by as much.", "Only the neutral defect was calculated, though in a crystal with a gap a charged one may cost less.", "An element's sites are numbered in the order in which the structure lists them.", "The remaining notes are on the crystal's structure and ground state.", "The gap in r²SCAN is typically 20 to 30% too narrow, by our tests."], "caution": "Some of these results are doubtful; see the notes after them.", "structure": {"cell": {"a": 7.591, "c": 4.903}, "sites": [["Y", "4e", 0.1702, 0.6702, 0.4965], ["Si", "2a", 0, 0, 0], ["Si", "4e", 0.3551, 0.8551, 0.0549], ["O", "2c", 0, 0.5, 0.8165], ["O", "4e", 0.3688, 0.8688, 0.7218], ["N", "8f", 0.0766, 0.1677, 0.7928]], "relaxed_in": "r²SCAN", "starting_structure": "a calculated one from the Materials Project"}, "values": {"formation_energy_with_its_atom_put_in_its_element_eV": 8.22, "element_as": "Si (space group Fd-3m)", "change_of_net_moment_muB": 0.0}, "ground_state": {"method": "r²SCAN", "program": "dft", "energy_above_hull_meV_per_atom": 26, "magnetic_order": "none"}, "notes_on_the_results": {"notes": ["Of the sites that DFT relaxed, the cheapest is Si2. With no atom moved, it would take 13.39 eV in a run without spin, and perhaps far less with spin.", "Relaxing moves the nearest atoms: 2 O by 0.02 to 0.36 Å outwards; 2 N by between 0.39 Å inwards and 0.05 Å outwards. That counts only the distance from the site, and the whole move is up to 1.82 Å. The distances that shorten by 0.4 Å or more, to under 3.6 Å, are 1 N–N from 2.74 to 1.25 Å, 1 N–Y from 3.98 to 2.54 Å, 1 N–Y from 3.98 to 3.36 Å, 1 N–Si from 4.21 to 2.63 Å, 1 O–Si from 3.27 to 2.77 Å, 1 N–Si from 4.50 to 3.00 Å and 4 more, which may include new bonds.", "The crystal's gap in r²SCAN is 3.28 eV, and the vacancy leaves 2.0 electrons in it, about 0.8 eV above the valence band, and 2.0 empty states in it, about 2.0 eV above the valence band.", "A learned potential (PET-OMat) gave DFT its first guess. It also pushed the atoms around this vacancy to look for other minima, and the lowest that it reached in that way led DFT to the form that counts. Such a search can miss a still lower one. Nine further starting structures for DFT, on one of the sites, had a new bond or two between the vacancy's anions, or one anion moved into the empty site. Those gave no clearly lower form. Also relaxed: Si2 from a starting structure with bonded anions, 1.27 eV higher (its largest move is N's 0.92 Å, its shortest new contact is N–N at 1.27 Å and its highest filled level lies about 1.0 eV above the valence band); Si2 from a starting structure with bonded anions, 1.36 eV higher (its largest move is O's 1.11 Å and its shortest new contact is N–O at 1.35 Å); Si2 from a starting structure with an anion in the empty site, 1.63 eV higher (its largest move is O's 1.98 Å, its shortest new contact is N–O at 1.57 Å and its highest filled level lies about 0.7 eV above the valence band); Si2 from the undistorted crystal, 2.22 eV higher; Si2 from a starting structure with bonded anions, 2.88 eV higher; Si2 from a starting structure with an anion in the empty site, 3.46 eV higher; Si2 from a starting structure with bonded anions, 3.80 eV higher. A further site was relaxed only with that potential, which puts Si1 higher, though it can misrank them."]}, "run_times": {"this_property": ["The learned potential PET-OMat, relaxations of a supercell with a vacancy (95 atoms, 2 defect positions): 75 s on 16 vCPUs (Intel Xeon).", "r²SCAN relaxation in a fixed cell, 22 runs (9 k-points): from 30 s (95 atoms, 7 steps) to 2.3 min (95 atoms, spin-polarised, 5 steps) on 16 vCPUs (AMD EPYC), summing to 27 min.", "r²SCAN single point, 28 runs (95 atoms): from 24 s (9 k-points) to 1.7 min (9 k-points, spin-polarised) on 16 vCPUs (AMD EPYC), summing to 25 min.", "r²SCAN single point, 2 runs (24 atoms): 10 s (36 k-points) and 14 s (64 k-points) on 4 vCPUs (AMD EPYC).", "Together these used 14 vCPU-hours.", "Its runs, timed or not, include those on the perfect crystal, but not any shared ones behind its element's energy."]}}